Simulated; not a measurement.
{"material": "amorphous SiO₂/largely crystalline HfO₂ with an oxide layer of 75% Sc and 25% C", "family": "dipole layers between amorphous silica and largely crystalline hafnia", "design": {"dopant": "Sc", "codopant": "C", "share": 25}, "added_cations_1e14_per_cm2": {"C": 1.81, "Sc": 5.44}, "method": "Learned potentials made this structure. NEP89 quenched the two films, and PET-MAD relaxed them, and then, with every mass set to 25 u, melted the middle of the stack at 5000 K, held it at 3200 K for 4.5 ps, cooled it to 1400 K in 9 ps and then to 100 K, and relaxed it. r²SCAN at 500 eV (PAW, Γ point, dipole correction) then relaxed it for up to 12 steps, towards 0.12 eV/Å. Atoms tagged 0 stayed where the potentials put them, and those tagged 2 moved as one body. The undoped stacks' and crystalline oxides' values were calculated beforehand in the DFT code, with the same PAW files. A threshold shift is the vacuum step of a blank, which is the same stack with a layer of HfO₂, less this stack's. In trials with C alone, no chain of bonds joined the silica to the hafnia in 12 of 16 cells. The shift of such a cell is that of two separate faces with the oxide between them, and not of a bonded gate stack. About half of the carbon was free CO₂.", "check_against_measurements": "This method missed its check: for six elements, differences between mean shifts were 0.32 V off, where 0.25 was allowed and predicting no change gives 0.44. That supports a large change's direction, and not its size. The other quantities are unchecked. No measured shift was compared for C. Measured with Sc alone, in other stacks: −0.05 V for a whole film of its oxide, with fixed charge taken out (Adachi et al., ECS Transactions 11(4), 157, 2007).", "limits": "There is no silicon channel, gate metal or fixed charge, and the layer was put at the interface by hand. The potentials have no explicit long-range electrostatics. PET-MAD's energies favour large dipoles more than r²SCAN's do, so it probably exaggerates differences between layers. The slab's free faces can set its gap. The melt's height is fixed by an assumed volume for each oxide, which the added thickness mostly repeats.", "note": "This is one small glass. Its step scatters from glass to glass by 0.6 to 1.2 V, depending on the layer, so only the mean of many is a prediction. A state's shares are as the DFT code divides it among the atoms, and another division would give other shares.", "zero_of_the_shifts": "The blank only adds HfO₂ to HfO₂, which should shift nothing, yet its vacuum step lies 0.26 ± 0.05 V from that of the stack with no layer, for an unknown cause. So the zero of these shifts is unsure by about that much, and those from the blank were mostly more negative than the measured ones. This layer's mean shift is negative from the blank and positive from the stack with no layer, so the calculation doesn't show which way it moves a threshold.", "threshold_shift_of_all_cells_V": {"mean": -0.112, "standard_error": 0.085, "cells": 128, "mean_from_the_stack_with_no_layer": 0.152}, "r2SCAN": {"vacuum_step_hafnia_less_silica_eV": -0.737, "slab_gap_eV": 3.818, "highest_filled_state_shares": {"Si": 0.0, "O": 0.95, "Hf": 0.05, "Sc": 0.0, "C": 0.0}, "lowest_empty_state_shares": {"Si": 0.01, "O": 0.26, "Hf": 0.07, "Sc": 0.6, "C": 0.06}, "threshold_shift_V": -1.195, "largest_force_left_eV_per_angstrom": 0.075, "dopants": {"C": {"effective_coordination_number": 2.32, "oxygen_bond_angstrom": 1.212, "share_of_its_oxygens_on_Si": 0.2, "share_of_its_oxygens_on_Hf": 0.4}, "Sc": {"effective_coordination_number": 4.81, "oxygen_bond_angstrom": 2.059, "share_of_its_oxygens_on_Si": 0.5, "share_of_its_oxygens_on_Hf": 0.46}}, "Si_O_Si_bridges": 42, "oxygens_on_one_Si": 12, "O_O_bonds": 0}, "structure_from_the_learned_potentials": {"cell_angstrom": [10.5, 10.5, 29.0], "elements": "Si O O O O Si Si O O O Si O Si O O Si Si O Si Si O O O O O O O Si O O Si O O O O O O O Si O Si Si O O Si O Si O O O O Si O O O O Si O O O Si O O Si O O Si O O Si Si Si O Hf Hf O O O O O O O O Hf O Hf O O O O O Hf O Hf O Hf O O O O O Hf Hf O O Hf Hf O O O O O Hf Hf O O O O Hf Hf O O O O Hf Hf O O O O Hf Hf O O Hf Hf O Hf Hf O O O Hf O O O Sc O O C O O O Sc O Sc O Sc O Sc O Sc O C O", "tags": "000001011011011100101010101100101100001101100101011011011110000110100100221222121111112221212121122121112212111222111122122112111222222112212211111111111111111111111", "positions_angstrom": [[2.89, 8.423, 5.724], [7.888, 6.806, 6.072], [8.286, 2.009, 7.051], [9.665, 8.575, 5.576], [4.387, 8.602, 5.149], [9.77, 1.597, 10.101], [6.776, 9.222, 8.606], [4.312, 3.769, 9.502], [2.105, 5.025, 13.389], [8.072, 8.752, 7.742], [1.642, 3.571, 14.185], [10.341, 4.983, 12.075], [1.938, 3.24, 6.791], [6.366, 10.138, 9.829], [9.834, 7.342, 9.996], [8.422, 6.62, 9.523], [1.843, 8.073, 8.265], [3.144, 2.26, 6.312], [0.561, 7.975, 10.844], [1.388, 6.0, 6.266], [6.106, 2.116, 10.484], [4.971, 0.527, 5.559], [3.751, 0.397, 14.853], [1.742, 9.541, 5.367], [8.12, 5.488, 10.67], [8.966, 5.626, 8.261], [10.474, 9.023, 11.887], [8.931, 4.335, 11.465], [0.643, 9.047, 7.724], [0.4, 2.81, 6.487], [2.506, 10.202, 14.074], [2.182, 4.626, 6.028], [2.573, 0.248, 12.518], [9.413, 3.162, 10.429], [7.006, 9.18, 5.314], [5.868, 2.868, 6.003], [1.496, 6.551, 7.798], [10.315, 5.756, 5.968], [1.805, 1.474, 11.792], [7.11, 7.637, 9.464], [8.16, 8.385, 6.148], [6.866, 0.737, 10.925], [8.442, 0.792, 10.529], [10.125, 0.452, 6.096], [8.85, 5.644, 6.637], [2.415, 8.561, 14.066], [0.329, 9.528, 6.186], [1.808, 8.361, 9.837], [4.987, 1.571, 8.063], [0.432, 1.075, 11.08], [1.439, 6.94, 11.792], [9.874, 1.693, 7.068], [2.728, 2.106, 10.619], [6.461, 0.45, 12.445], [2.157, 7.042, 5.289], [6.672, 10.168, 15.387], [7.914, 9.314, 15.914], [2.138, 4.649, 10.709], [0.614, 9.106, 17.791], [5.635, 9.435, 7.479], [4.702, 1.822, 6.47], [6.578, 3.609, 8.365], [3.113, 8.473, 7.341], [1.397, 5.361, 11.917], [5.433, 6.986, 15.694], [1.97, 3.516, 8.376], [2.758, 3.495, 9.777], [10.328, 1.296, 8.553], [8.047, 4.34, 6.173], [5.484, 2.725, 9.131], [7.188, 3.207, 6.895], [5.518, 9.542, 5.866], [3.506, 2.082, 22.023], [0.005, 0.612, 23.417], [7.204, 1.385, 17.152], [7.001, 2.082, 22.028], [5.25, 4.569, 23.793], [5.256, 7.01, 23.844], [5.187, 8.968, 20.199], [5.257, 9.819, 23.79], [1.482, 1.581, 16.712], [8.449, 5.736, 19.6], [8.853, 8.908, 20.151], [1.647, 7.343, 18.234], [0.125, 6.88, 14.405], [10.398, 4.894, 19.722], [0.002, 4.61, 21.836], [10.5, 7.333, 22.031], [0.01, 9.861, 21.832], [3.481, 0.801, 18.245], [1.758, 9.816, 23.787], [0.114, 9.859, 19.663], [3.503, 4.61, 21.838], [3.439, 4.47, 19.711], [0.003, 2.084, 22.03], [5.067, 7.089, 17.885], [1.739, 0.568, 20.092], [3.503, 7.331, 22.034], [8.751, 4.569, 23.792], [2.496, 6.542, 16.61], [7.008, 7.329, 22.025], [3.392, 9.844, 19.621], [8.265, 6.499, 17.744], [1.76, 5.811, 19.586], [1.757, 1.758, 23.84], [3.506, 0.612, 23.415], [7.119, 4.146, 19.546], [8.749, 7.014, 23.851], [3.167, 3.368, 18.016], [5.563, 1.94, 16.081], [1.754, 8.546, 20.095], [3.509, 9.856, 21.833], [7.004, 5.863, 23.42], [8.752, 3.199, 22.319], [5.257, 3.528, 20.149], [0.221, 3.928, 14.886], [6.51, 5.471, 17.949], [10.265, 6.514, 18.173], [7.002, 0.614, 23.419], [8.753, 8.449, 22.316], [8.848, 3.384, 20.27], [1.751, 4.566, 23.792], [8.757, 9.822, 23.784], [6.791, 7.964, 18.362], [3.54, 1.99, 16.551], [1.753, 8.447, 22.316], [0.212, 3.668, 18.193], [6.559, 0.796, 18.93], [7.575, 7.667, 15.91], [5.251, 1.762, 23.846], [5.252, 3.201, 22.318], [5.256, 8.447, 22.317], [1.747, 7.008, 23.846], [7.004, 9.859, 21.835], [10.499, 5.862, 23.422], [7.016, 9.562, 19.635], [1.695, 3.38, 20.258], [1.754, 3.2, 22.316], [3.5, 5.861, 23.423], [4.374, 6.139, 19.362], [8.751, 1.762, 23.845], [7.004, 4.607, 21.837], [1.49, 2.032, 18.72], [5.225, 4.927, 12.218], [1.464, 2.591, 12.916], [7.757, 3.134, 17.858], [9.225, 5.324, 14.226], [8.219, 9.892, 17.397], [8.949, 1.61, 16.067], [5.407, 3.965, 12.814], [10.206, 0.97, 18.568], [7.014, 6.302, 14.235], [9.268, 9.433, 15.095], [10.444, 0.233, 16.522], [2.905, 3.249, 15.084], [5.656, 0.869, 14.208], [8.729, 5.219, 16.177], [0.135, 8.812, 13.794], [8.248, 4.072, 12.893], [9.554, 3.413, 16.648], [1.028, 0.002, 14.664], [2.089, 6.711, 14.755], [5.519, 2.981, 13.43], [6.59, 6.925, 15.195], [3.543, 8.45, 18.12]]}, "structure_after_r2SCAN": {"cell_angstrom": [10.5, 10.5, 29.0], "elements": "Si O O O O Si Si O O O Si O Si O O Si Si O Si Si O O O O O O O Si O O Si O O O O O O O Si O Si Si O O Si O Si O O O O Si O O O O Si O O O Si O O Si O O Si O O Si Si Si O Hf Hf O O O O O O O O Hf O Hf O O O O O Hf O Hf O Hf O O O O O Hf Hf O O Hf Hf O O O O O Hf Hf O O O O Hf Hf O O O O Hf Hf O O O O Hf Hf O O Hf Hf O Hf Hf O O O Hf O O O Sc O O C O O O Sc O Sc O Sc O Sc O Sc O C O", "tags": "000001011011011100101010101100101100001101100101011011011110000110100100221222121111112221212121122121112212111222111122122112111222222112212211111111111111111111111", "positions_angstrom": [[2.89, 8.423, 5.724], [7.888, 6.806, 6.072], [8.286, 2.009, 7.051], [9.665, 8.575, 5.576], [4.387, 8.602, 5.149], [9.8, 1.593, 10.095], [6.776, 9.222, 8.606], [4.322, 3.779, 9.491], [2.147, 4.96, 13.327], [8.072, 8.752, 7.742], [1.701, 3.5, 14.134], [10.352, 4.976, 12.054], [1.938, 3.24, 6.791], [6.389, 10.156, 9.808], [9.84, 7.322, 9.977], [8.419, 6.606, 9.527], [1.843, 8.073, 8.265], [3.144, 2.26, 6.312], [0.565, 7.96, 10.816], [1.388, 6.0, 6.266], [6.11, 2.117, 10.48], [4.971, 0.527, 5.559], [3.801, 0.314, 14.754], [1.742, 9.541, 5.367], [8.135, 5.468, 10.668], [8.966, 5.626, 8.261], [10.485, 9.021, 11.84], [8.953, 4.3, 11.438], [0.643, 9.047, 7.724], [0.4, 2.81, 6.487], [2.585, 10.093, 13.96], [2.182, 4.626, 6.028], [2.639, 0.171, 12.414], [9.475, 3.167, 10.382], [7.006, 9.18, 5.314], [5.868, 2.868, 6.003], [1.496, 6.551, 7.798], [10.315, 5.756, 5.968], [1.849, 1.413, 11.743], [7.115, 7.637, 9.461], [8.16, 8.385, 6.148], [6.892, 0.745, 10.906], [8.461, 0.817, 10.519], [10.125, 0.452, 6.096], [8.85, 5.644, 6.637], [2.554, 8.456, 13.961], [0.329, 9.528, 6.186], [1.821, 8.351, 9.832], [4.987, 1.571, 8.063], [0.466, 1.037, 11.041], [1.431, 6.93, 11.785], [9.874, 1.693, 7.068], [2.756, 2.093, 10.582], [6.509, 0.408, 12.411], [2.157, 7.042, 5.289], [6.722, 10.057, 15.298], [7.972, 9.191, 15.776], [2.138, 4.652, 10.675], [0.701, 8.954, 17.641], [5.635, 9.435, 7.479], [4.702, 1.822, 6.47], [6.578, 3.609, 8.365], [3.113, 8.473, 7.341], [1.405, 5.346, 11.894], [5.578, 6.754, 15.333], [1.97, 3.516, 8.376], [2.77, 3.492, 9.766], [10.328, 1.296, 8.553], [8.047, 4.34, 6.173], [5.484, 2.725, 9.131], [7.188, 3.207, 6.895], [5.518, 9.542, 5.866], [3.54, 1.93, 21.878], [0.039, 0.46, 23.272], [7.253, 1.224, 17.046], [7.035, 1.93, 21.883], [5.284, 4.417, 23.648], [5.29, 6.859, 23.699], [5.221, 8.827, 20.091], [5.291, 9.667, 23.644], [1.554, 1.42, 16.589], [8.479, 5.61, 19.454], [8.882, 8.709, 19.979], [1.737, 7.192, 18.146], [0.281, 6.778, 14.419], [10.415, 4.762, 19.58], [0.036, 4.458, 21.691], [10.534, 7.181, 21.886], [0.044, 9.709, 21.687], [3.56, 0.706, 18.149], [1.792, 9.664, 23.642], [0.147, 9.686, 19.509], [3.536, 4.459, 21.693], [3.466, 4.33, 19.582], [0.037, 1.933, 21.885], [4.986, 6.882, 17.53], [1.762, 0.401, 19.936], [3.537, 7.179, 21.889], [8.785, 4.418, 23.647], [2.823, 6.445, 16.531], [7.041, 7.177, 21.88], [3.458, 9.72, 19.488], [8.267, 6.421, 17.638], [1.776, 5.664, 19.479], [1.791, 1.606, 23.695], [3.54, 0.46, 23.27], [7.147, 4.023, 19.4], [8.783, 6.862, 23.706], [3.177, 3.252, 17.89], [5.62, 1.831, 15.989], [1.806, 8.382, 19.941], [3.543, 9.704, 21.688], [7.038, 5.711, 23.275], [8.786, 3.048, 22.174], [5.288, 3.408, 20.0], [0.278, 3.838, 14.825], [6.546, 5.347, 17.794], [10.325, 6.4, 18.035], [7.036, 0.462, 23.274], [8.787, 8.297, 22.171], [8.875, 3.252, 20.116], [1.785, 4.414, 23.647], [8.791, 9.67, 23.639], [6.684, 7.843, 18.126], [3.589, 1.883, 16.47], [1.786, 8.295, 22.171], [0.223, 3.52, 18.057], [6.607, 0.608, 18.799], [7.63, 7.556, 15.754], [5.285, 1.611, 23.701], [5.286, 3.05, 22.173], [5.29, 8.296, 22.172], [1.781, 6.856, 23.701], [7.038, 9.707, 21.69], [10.532, 5.71, 23.277], [7.03, 9.354, 19.469], [1.726, 3.232, 20.115], [1.788, 3.048, 22.171], [3.534, 5.709, 23.278], [4.316, 5.99, 19.049], [8.785, 1.61, 23.7], [7.038, 4.455, 21.692], [1.502, 1.887, 18.598], [5.308, 4.899, 12.192], [1.517, 2.505, 12.884], [7.769, 2.988, 17.724], [9.314, 5.259, 14.171], [8.308, 9.695, 17.272], [8.992, 1.463, 15.966], [5.458, 3.918, 12.771], [10.232, 0.802, 18.424], [7.289, 6.337, 13.922], [9.312, 9.334, 14.942], [10.507, 0.088, 16.402], [2.975, 3.196, 15.019], [5.697, 0.798, 14.165], [8.745, 5.125, 16.078], [0.215, 8.681, 13.726], [8.302, 3.965, 12.855], [9.542, 3.292, 16.534], [1.104, -0.138, 14.544], [2.251, 6.625, 14.691], [5.533, 2.921, 13.376], [6.761, 6.83, 14.913], [3.627, 8.364, 17.989]]}, "run_times": ["melt and quench of 2 cells with the learned potential PET-MAD, 64 runs (165 atoms): 2,082 to 5,912 s each on 4 vCPUs (AMD EPYC, Intel Xeon).", "r²SCAN relaxation, 128 runs (165 atoms): 123 to 1,053 s each on 16 vCPUs (AMD EPYC, Intel Xeon).", "HSE06 single point, 4 runs (165 atoms): 531 to 640 s each on 16 vCPUs (AMD EPYC, Intel Xeon)."]}